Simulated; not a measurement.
{"formula": "ScPt3", "space_group": "Pm-3m", "property": "the formation energy and the cohesive energy", "method": {"name": "the RPA on formation and cohesion, starting from the crystal as relaxed in r²SCAN", "program": "VASP 6.6.1", "as_run": ["VASP calculated the energy by the RPA, with exact exchange, on r²SCAN's orbitals, for the structure that r²SCAN relaxed, and moved no atom."], "by_quantity": ["formation energy, cohesive energy: RPA"], "in_general": "Exact exchange plus correlation in the random-phase approximation (RPA), on r²SCAN's orbitals, for the relaxed crystal, its elements and most free atoms, without vibrations. It takes metals and magnets. In our tests it missed 41 measured formation enthalpies by 0.05 eV per atom on average, and r²SCAN by 0.07. Twelve light insulators' cohesive energies were 0.1 to 0.4 eV per atom below the measurements in Goldzak et al. (2022). VASP gives the exchange and correlation energies. In a second check, our DFT code repeats them for the crystal and most elements, but no free atom. Our own scripts combine and extrapolate runs with several cutoffs, k-meshes, boxes and frozen cores.", "caveats": ["The error is judged from the changes with the k-mesh and from tests against a second program. The cohesive energy's error also has an allowance for the free atoms, which is largest, and partly a guess, for an open d shell. Both errors leave out the RPA's own error.", "The RPA's orbitals, r²SCAN's and not PBEsol's, were chosen here partly because they matched measured energies and volumes slightly better, in tests that may have included this crystal."]}, "notes": ["VASP calculated the energy by the RPA, with exact exchange, on r²SCAN's orbitals, for the structure that r²SCAN relaxed, and moved no atom.", "The error is judged from the changes with the k-mesh and from tests against a second program. The cohesive energy's error also has an allowance for the free atoms, which is largest, and partly a guess, for an open d shell. Both errors leave out the RPA's own error. Between two forms of one formula the elements cancel, which usually leaves an error of 0.01 to 0.025 eV per atom. The calculations went as far as 125 k-points for ScPt₃."], "values": {"formation_energy_by_the_RPA_in_eV_per_atom": -1.09, "cohesive_energy_by_the_RPA_in_eV_per_atom": 6.26}, "structure": {"cell": {"a": 3.978}, "sites": [["Sc", "1a", 0, 0, 0], ["Pt", "3c", 0, 0.5, 0.5]], "relaxed_in": "r²SCAN", "starting_structure": "a measured one from the Crystallography Open Database"}, "notes_on_the_results": {"notes": ["Formation energy by the RPA: −1.09 ± 0.03 eV per atom, from hcp Sc (space group P6_3/mmc) and fcc Pt (space group Fm-3m), whose energies were found beforehand. Solid Sc and Pt are as r²SCAN+rVV10 relaxed them.", "r²SCAN itself gives a formation energy of −1.119 eV per atom. From the RPA's forms of the elements, without the false moments that it gives metallic Sc, it would give about −1.13.", "Cohesive energy by the RPA: 6.26 ± 0.21 eV per atom, from free atoms, without zero-point motion. For comparison, it gives 3.9 ± 0.3 for hcp Sc and 5.6 ± 0.3 for fcc Pt, in eV per atom.", "r²SCAN itself gives a cohesive energy of 6.39 eV per atom. All of these leave out spin–orbit coupling, which lowers a free atom of Pt, whose shell is open. That alone would make a measured cohesive energy lower, by up to about 0.41 eV per atom."], "on_the_method": {"uncertainty_of_the_calculation": {"formation energy": "0.03 eV per atom", "cohesive energy": "0.21 eV per atom"}}}, "run_times": {"this_calculation": ["Choice of k-meshes: 1 s on 4 vCPUs (AMD EPYC).", "VASP, r²SCAN ground state (4 atoms, 18×18×18 k-mesh): 2.4 min on 16 vCPUs (AMD EPYC).", "VASP, RPA@r²SCAN total energy with its ground state (4 atoms, 3×3×3 k-mesh, 460 eV cutoff, all bands, 307 eV response cutoff): 9.1 min on 32 vCPUs (Intel Xeon).", "VASP, RPA@r²SCAN total energy at reduced cutoffs with its ground state, 2 runs (4 atoms, 380 eV cutoff, bands to 220 eV, 150 eV response cutoff): 89 s (3×3×3 k-mesh) and 5.5 min (4×4×4 k-mesh) on 16 vCPUs.", "VASP, RPA@r²SCAN total energy at reduced cutoffs with its ground state (4 atoms, 5×5×5 k-mesh, 380 eV cutoff, bands to 220 eV, 150 eV response cutoff): 5.4 min on 32 vCPUs (AMD EPYC).", "Together these used 10 vCPU-hours."]}}